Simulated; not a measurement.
{"film": "amorphous In–Ga–Zn oxide (In:Ga:Zn = 5:1:3)", "defect": "two H in an oxygen vacancy", "method": "Plane-wave PAW DFT in VASP 6.6.1, with the potentials In_d, Ga_d_GW, Zn, O and H, at 450 eV, in a periodic amorphous cell of about 72 metal atoms, made self-consistent at the one k-point (¼, ¼, ¼). Each run begins with a rough one in PBEsol, which in a charged cell gives a BRMIX warning, as it starts from neutral atoms. Every run is a single point at a structure that r²SCAN relaxed in our DFT code, in a cell that a learned potential had quenched. A defect's structure is a minimum from a search about one site. It needn't be the lowest there, nor its charge the stable one. The cell has one defect for about 100 O, and a uniform background cancels any charge. Its O are matched to the perfect film's by the least movement, which also names any vacant site, and a distance from the defect is from the nearest of that site and its H. r²SCAN and LAK are meta-GGAs, and HSE06 is a screened hybrid. A shift is a core electron's binding energy, as XPS sees it, less its element's mean in the perfect cell. An initial-state shift has no hole, and is that of the depth of r²SCAN's 1s level, for the metals too. A shift with the hole comes from the cost in total energy of taking an electron from one atom's O 1s, In 3d, Ga 2p or Zn 2p shell and out of the cell, while the valence electrons relax, without spin, and the atoms and the other core electrons are held. That cost less the 1s level's depth is set against its mean over eight O, or two atoms of that metal, drawn at random from the perfect cell, and the difference is added to the initial-state shift. A defect's cell is aligned with the perfect one on the levels of the half of the atoms that lie furthest from the defect. The atoms described are any hydroxyl's O, the nearest metal to any H on metal and, where electrons are trapped, the nearby metal or pair of metals whose spheres gain most s electrons in r²SCAN. Beside an H, those must also match the metals that hold the electrons in our DFT code. If that leaves no O or no metal, the most changed one is added, which is that within 4 Å whose 1s level the defect moves most, up or down. In, Ga and Zn count as bonded to O within 2.65, 2.35 and 2.5 Å, and to H within 2.45, 2.2 and 2.25, and H to O within 1.3.", "film's_making": "The film is modelled by 6 cubic, periodic and stoichiometric cells of 168 atoms, with no surface and no hydrogen of their own. A learned potential cooled each from a melt, at 10 K/ps from 1,900 to 700 K, at no pressure. 2 more of this film's cells were dropped for beginning to crystallise. r²SCAN relaxed the cells to zero pressure, though a cube keeps a shear stress of about 1 GPa, and aged them: it put a vacancy (neutral, and +2) or a proton at each O, or a hydride beside each metal atom, relaxed, undid that and relaxed again, and kept any form that was over 0.04 eV lower with no O–O or metal–metal bond. A wider search can still find lower ones. A sputtered or ALD film isn't made so, and its structure may differ.", "known_errors": "An initial-state shift can have the wrong sign beside a defect: in our first 450 or so defects, r²SCAN's hole added 0.4 to 1.0 eV at a hydroxyl, and took 0.3 to 1.0 eV from a metal with trapped electrons, 0.2 ± 0.1 from a hydride's metal and 0.1 ± 0.2 from an O beside a vacancy. Beside a charged defect that was alone, with no free carriers, the shifts would be roughly 0.2 eV higher for each positive charge and lower for each negative one, which can be 100% of them, and that isn't added. The few drawn atoms leave the zero of the shifts with a hole unsure by about 0.04 eV, or 8% of a shift of 0.5 eV. In five defects' cells, a cutoff of 600 eV or four k-points moved r²SCAN's shifts by at most 0.01 eV, or 2% of their mean size. Between gases, such shifts were within about 5% of those of PySCF with all electrons, though each metal had only two or three gases. No larger cell was tried, and no second code has repeated a film.", "lab_check": "Against hydroxyls' measured O 1s shifts in eight crystalline hydroxides and oxyhydroxides, r²SCAN's were 14% (0.16 eV) off on average, mostly too small, which passes our bar of 25%. LAK's and HSE06's were 12% off. In amorphous InGaZnO₄, ZnGa₂O₄ and ZnAl₂O₄, seven separations of O 1s from a metal's line, less the same in that metal's own oxide, were 92% (0.23 eV) off in r²SCAN, which misses that bar, though the sources themselves scatter by 0.1 to 0.3 eV. The shifts of metal–metal bonds in GaSe and InSe had the right sign and were 33% too small, but are too few for a test. No shift at a vacancy or a hydride was checked.", "series": "XPS shifts: pairs of H in oxygen vacancies in amorphous In–Ga–Zn oxide (In:Ga:Zn = 5:1:3)", "cell": {"name": "cell 2, site 94", "atoms_with_no_defect": "In40 Ga8 Zn24 O96", "side_Å": 12.97, "film's_density_g/cm³": 6.31}, "charge": "0", "hydrogen_is": "two H on metals", "metals_about_the_vacant_site_in_the_perfect_film": "In3Zn", "atoms_within_4_Å_of_the_defect_or_described_below,_by_their_numbers_in_this_cell,_xyz_in_Å": "the vacant site: -0.57 0.01 0.65; H 167: 0.00 0.00 0.00; H 168: 0.34 2.58 1.78; Zn 71: 1.42 3.95 1.73; In 4: 0.32 -1.73 0.36; In 9: -1.41 2.59 1.07; In 6: -0.68 1.37 -1.83; In 33: -3.02 -0.38 0.69; O 77: -2.30 1.02 2.17; O 165: -2.42 1.30 -0.50; Zn 62: -1.26 -0.49 3.04; O 164: -0.02 3.12 -0.72; O 76: -1.55 3.80 3.09; O 96: -2.06 -2.12 -0.07; O 82: 2.10 3.71 3.51; O 87: 0.09 -1.83 2.58; In 36: 1.53 1.94 4.42; O 113: 2.79 0.97 -0.35; O 122: 2.95 3.46 0.63; O 81: 2.39 0.65 3.00; O 102: 0.16 -2.50 -1.80; O 160: -1.51 -0.39 -2.69; O 136: 2.50 -1.74 0.81; Zn 54: -1.57 2.19 4.28; O 90: -0.33 0.66 4.25; O 104: 0.85 5.64 0.87; O 140: 1.21 1.48 -2.71; O 155: -2.87 -1.57 2.61; In 29: 3.61 1.49 1.51; O 118: -2.46 4.29 0.36; In 35: -0.79 5.17 -0.44; Zn 56: -0.46 4.80 4.51; O 151: -0.12 3.07 5.33; In 38: 2.24 2.78 -1.35; O 148: 0.49 -3.80 0.55; In 8: 2.07 -1.38 3.15; Zn 52: -2.66 -3.24 1.56", "about_this_form": ["The film doesn't go back once this defect is undone, so its changes include a lasting rearrangement."], "atoms": [{"line": "O 1s of atom 77", "is": "the most changed O within 4 Å", "neighbours_(and_how_many_O_each_metal_has)": "Zn at 2.04 Å (4 O), Zn at 2.05 Å (4 O), In at 2.11 Å (5 O), In at 2.16 Å (5 O)", "from_the_defect_Å": 2.51, "in_the_perfect_film": "Zn at 1.96 Å (4 O), In at 2.09 Å (5 O), In at 2.23 Å (6 O), Zn at 2.24 Å (5 O), Zn at 2.37 Å (5 O)", "moved_from_there_Å": 0.53, "initial-state_shift_in_r²SCAN_eV": 0.33, "of_which_the_change_from_the_perfect_film_eV": 0.56, "shift_with_the_hole_eV": {"r²SCAN": 0.21, "LAK": 0.19, "HSE06": 0.23}}, {"line": "In 3d of atom 4", "is": "the nearest metal to an H on metal", "neighbours": "O at 2.09, 2.22, 2.24, 2.30 and 2.45 Å; H at 1.79 Å; nearest metal In at 3.11 Å", "from_the_defect_Å": 1.79, "in_the_perfect_film": "O at 2.07, 2.10, 2.17, 2.22, 2.23 and 2.61 Å; nearest metal Zn at 3.06 Å", "moved_from_there_Å": 0.12, "initial-state_shift_in_r²SCAN_eV": 0.28, "of_which_the_change_from_the_perfect_film_eV": 0.37, "shift_with_the_hole_eV": {"r²SCAN": 0.06, "LAK": 0.09, "HSE06": 0.03}}, {"line": "Zn 2p of atom 71", "is": "the nearest metal to an H on metal", "neighbours": "O at 1.92, 1.95 and 1.98 Å; H at 1.74 Å; nearest metal In at 3.21 Å", "from_the_defect_Å": 1.74, "in_the_perfect_film": "O at 1.87, 1.95, 2.00 and 2.08 Å; nearest metal In at 3.01 Å", "moved_from_there_Å": 0.44, "initial-state_shift_in_r²SCAN_eV": 0.38, "of_which_the_change_from_the_perfect_film_eV": 0.56, "shift_with_the_hole_eV": {"r²SCAN": -0.04, "LAK": -0.09, "HSE06": -0.03}}], "other_atoms_within_4_Å": {"columns": "the atom (and its neighbours), its distance from the defect in Å, its initial-state shift in r²SCAN, and the change in that from the perfect film, in eV", "rows": ["In 9 (5 O and 1 H, was 5 O) 1.89 0.50 0.81", "In 6 (5 O and 1 H, was 6 O) 2.38 0.11 -0.15", "In 33 (5 O, was 6 O) 2.48 0.43 0.40", "O 165 (In3Zn) 2.53 0.22 0.28", "Zn 62 (4 O, was 5 O) 2.54 0.34 0.55", "O 164 (In4, was In3Zn) 2.59 0.03 -0.16", "O 76 (InZn3) 2.61 0.04 0.14", "O 96 (In2Zn2, was In3Zn2) 2.70 0.21 0.38", "O 82 (In2Zn, was InZn2) 2.71 -0.20 0.14", "O 87 (In3Zn) 2.75 0.16 0.28", "In 36 (5 O, was 6 O) 2.96 0.06 0.41", "O 113 (In3) 2.97 -0.89 -0.04", "O 122 (In3Zn) 2.98 -0.02 0.10", "O 81 (In3) 3.07 -0.10 0.06", "O 102 (In3Zn) 3.09 0.23 0.05", "O 160 (In2Zn2) 3.11 0.16 0.09", "O 136 (In4) 3.15 0.10 0.04", "Zn 54 (4 O, was 5 O) 3.17 -0.12 0.44", "O 90 (In2Zn2) 3.20 -0.03 0.28", "O 104 (In3Zn) 3.24 0.67 0.33", "O 140 (In3) 3.32 -0.22 0.16", "O 155 (InZn3) 3.41 0.09 0.34", "In 29 (5 O) 3.46 -0.28 0.09", "O 118 (In3Zn, was In3) 3.58 0.00 0.26", "In 35 (5 O) 3.59 0.36 0.17", "Zn 56 (4 O, was 5 O) 3.61 0.51 0.47", "O 151 (InGaZn2) 3.62 0.24 0.46", "In 38 (6 O) 3.67 -0.13 0.08", "O 148 (In3) 3.87 -0.50 0.05", "In 8 (5 O) 3.89 0.58 0.03", "Zn 52 (4 O) 3.97 0.26 0.24"]}, "initial-state_shifts_in_r²SCAN_of_the_cell's_95_O": {"mean_change_from_the_perfect_film_of_the_20_within_4_Å_eV": 0.19, "greatest_eV": {"here": 1.09, "at_the_same_sites_in_the_perfect_film": 1.08}, "number_over_+0.8_eV": {"here": 2, "at_the_same_sites_in_the_perfect_film": 2}}, "mean_seconds_for_one_hole_on_16_vCPUs,_with_the_last_two_starting_from_r²SCAN's_orbitals": {"the start in PBEsol": 228, "r²SCAN": 392, "LAK": 495, "HSE06": 2444}, "run_times": ["r²SCAN ground state, with core levels and field gradients, in VASP, 2 runs (168 to 169 atoms): 593 to 828 s each on 16 vCPUs (AMD EPYC, Intel Xeon).", "single points with a core hole in r²SCAN, then LAK, then HSE06, in VASP, 3 runs (169 atoms): 3,230 to 3,833 s each on 16 vCPUs (AMD EPYC, Intel Xeon).", "LAK ground state, with core levels and field gradients, in VASP (169 atoms): 825 s on 16 vCPUs (AMD EPYC).", "HSE06 ground state, with core levels and field gradients, in VASP (169 atoms): 2,934 s on 16 vCPUs (AMD EPYC)."]}